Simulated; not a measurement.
{"formula": "K2Li4UO6", "space_group": "P-3m1", "property": "relaxed structure and formation energy", "method": {"name": "r²SCAN", "program": "dft", "known_error": "On compounds of Pa to Cm in our tests, with or without rVV10, it missed over 50 measured formation enthalpies by 0.07 to 0.08 eV per atom and 147 volumes by 2.2% on average."}, "notes": ["A learned potential took the relaxation's first steps, and DFT finished it. No distortion of lower symmetry was looked for, except any that an order of spins or orbitals brings, so the crystal may be unstable against one.", "The values with spin–orbit coupling rest on a further run, with no atom moved. All the others leave it out. With Pa to Cm we haven't tested the coupling's effect on the formation energy against measurement, and it can differ much between functionals and between programs.", "The hull is built from a list of measured and predicted phases of these elements, in the same method. Most of those were relaxed by a learned potential and then loosely by DFT, which in a few left the potential's cell as it was.", "In our tests the cohesive energies of Th to Cm missed by up to 1 eV per atom.", "A label such as Li1 counts that element's sites, in the structure's order.", "The formation energy is relative to bcc K, bcc Li, α-U and O₂ molecules.", "Our list of phases has no other structure of this formula, so none was compared.", "Uranium has no stable isotope, so this crystal is radioactive.", "Where empty 5f levels set the gap, that in r²SCAN can be far narrower than a hybrid functional's, and we haven't tested it against measurement.", "With spin–orbit coupling a gap in r²SCAN is usually too narrow, so it needn't be nearer the real one than the gap without."], "structure": {"cell": {"a": 6.038, "c": 5.587}, "sites": [["K", "2d", "1/3", "2/3", 0.0387], ["Li", "1a", 0, 0, 0], ["Li", "3f", 0.5, 0, 0.5], ["U", "1b", 0, 0, 0.5], ["O", "6i", 0.1648, 0.8352, 0.7064]], "relaxed_in": "r²SCAN", "before_relaxation": {"source": "a calculated one from the Materials Project", "space_group": "P-3m1", "cell": {"a": 6.121, "c": 5.674}, "sites": [["K", "2d", "1/3", "2/3", 0.0302], ["Li", "1a", 0, 0, 0], ["Li", "3f", 0.5, 0, 0.5], ["U", "1b", 0, 0, 0.5], ["O", "6i", 0.1635, 0.8365, 0.7051]]}}, "values": {"formation_energy_eV_per_atom": -2.308, "energy_above_hull_meV_per_atom": 155, "cohesive_energy_eV_per_atom": 4.66, "band_gap_eV": 2.4, "gap_is_direct": false, "least_direct_gap_eV": 2.5, "density_g_per_cm3": 4.14, "volume_Å3_per_atom": 13.57, "magnetic_order": "none", "formation_energy_with_spin_orbit_eV_per_atom": -2.331, "band_gap_with_spin_orbit_eV": 2.06, "least_direct_gap_with_spin_orbit_eV": 2.14, "dimensions_of_bonding": 3, "is_polar": false, "nearest_neighbours_Å": {"U–O": 2.07, "Li–O": 2.1, "K–O": 2.56}, "neighbours": {"K": "9 O (3 at 2.56 and 6 at 3.34 Å) and 3 Li at 3.11 Å", "Li1": "6 O at 2.38 Å [LiO₆ octahedron, angles 78 to 102°]", "Li2": "4 O at 2.10 Å [LiO₄ square, angles 87 to 93°]", "U": "6 O at 2.07 Å [UO₆ octahedron]", "O": "1 U at 2.07 Å, 3 Li (2 at 2.10 and 1 at 2.38 Å) and 3 K (1 at 2.56 and 2 at 3.34 Å)"}, "shortest_distances_of_other_pairs_Å": {"Li–U": 2.79, "Li–Li": 3.02, "K–K": 3.51}, "lowest_mixture_of_other_formulas": [{"formula": "Li6UO6", "space_group": "R-3m", "share_of_atoms": 0.5, "formation_energy_eV_per_atom": -2.568, "structure_is_from": "the Materials Project"}, {"formula": "K4UO5", "space_group": "P-1", "share_of_atoms": 0.385, "formation_energy_eV_per_atom": -2.471, "structure_is_from": "the Materials Project"}, {"formula": "Li2O", "space_group": "Fm-3m", "share_of_atoms": 0.115, "formation_energy_eV_per_atom": -1.982, "structure_is_from": "the Materials Project"}], "energy_above_that_mixture_meV_per_atom": 155}, "measured": ["Measured: volume 13.64 Å³/atom (diffraction)."], "notes_on_the_results": {"notes": ["Through its 6 O, Li1 shares faces with 2 U, and corners with 12 Li (Li–O–Li 133°). Through its 4 O, Li2 shares edges with 2 U, and corners with 8 Li (Li–O–Li 92 to 133°). Through its 6 O, U shares faces with 2 Li, and edges with 6 Li. That count leaves out K.", "The relaxed crystal is itself among the listed phases, one from the Materials Project, and the Materials Project or the COD lists a sample in its space group.", "No moments survive from a start with parallel spins.", "The band gap is indirect, from M to A. The least direct gap lies at M."]}, "run_times": {"relaxation_and_ground_state": ["r²SCAN single point, 3 runs (13 atoms): from 5 s (48 k-points) to 13 s (4×4×4 k-mesh, spin-polarised) on 4 vCPUs (AMD EPYC), summing to 28 s.", "r²SCAN relaxation (13 atoms, 4×4×4 k-mesh, 6 steps): 24 s on 4 vCPUs (AMD EPYC).", "r²SCAN single point with band energies, 2 runs (13 atoms, 4×4×4 k-mesh): 7 s (bands at 22 k-points) and 12 s (bands at 52 k-points) on 4 vCPUs (AMD EPYC).", "r²SCAN+SOC single point with band energies, 2 runs (13 atoms, 48 k-points): 14 s (bands at 9 k-points) and 55 s (with a search for the band edges over many further k-points) on 16 vCPUs (AMD EPYC).", "Together these used 23 vCPU-minutes."]}}